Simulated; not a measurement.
{"formula": "FeSeS", "space_group": "P2_1/c", "property": "effective masses", "method": {"name": "r²SCAN without spin–orbit coupling or phonons, as the bare bands' conductivity masses, averaged over each edge's carriers at 300 K", "program": "The DFT code and BoltzTraP2 26.3.1", "known_error": "We have no test on the edges of a gap that may lie between d levels, whose masses depend strongly on the functional."}, "notes": ["A carrier's mass is the harmonic mean over directions.", "The distance to the next band is the least at one k-point, among the states within 0.1 eV of the edge.", "Coordinates of k are in the reciprocal axes of the conventional cell."], "caution": "Some of these results are doubtful; see the notes after them.", "structure": {"cell": {"a": 5.785, "b": 5.581, "c": 5.777, "beta": 105.93}, "sites": [["Fe", "4e", 0.2378, 0.0094, 0.2445], ["Se", "4e", 0.3505, 0.627, 0.148], ["S", "4e", 0.1416, 0.1267, 0.856]], "relaxed_in": "r²SCAN", "starting_structure": "a calculated one from the Alexandria database"}, "values": {"electron_mass_mₑ": 1.7, "electron_masses_by_direction_mₑ": {"along b": 1.3, "along [10−1]": 1.7, "along [101]": 2.6}, "electron_density_of_states_mass_mₑ": 3.6, "effective_density_of_conduction_states_at_300_K_per_cm3": 1.7e+20, "conduction_bottom_at": "zone-boundary point k = (0.5, 0.5, −0.5)", "distance_to_the_next_conduction_band_eV": 0.0, "hole_mass_mₑ": 1.3, "hole_masses_by_direction_mₑ": {"along [10−1]": 0.72, "along b": 1.8, "along [101]": 2.3}, "hole_density_of_states_mass_mₑ": 2.0, "effective_density_of_valence_states_at_300_K_per_cm3": 7.3e+19, "valence_top_at": "near k = (0.38, 0, −0.38)", "distance_to_the_next_valence_band_eV": 0.1}, "ground_state": {"method": "r²SCAN", "program": "dft", "energy_above_hull_meV_per_atom": 27, "magnetic_order": "none"}, "notes_on_the_results": {"notes": ["Two bands meet at the conduction bottom, to within 5 meV.", "HSE06 puts the conduction bottom near k = (0, 0.33, 0), so the electrons' masses may differ from these.", "The gap of these bands, 1.04 eV, is well under HSE06's with spin–orbit coupling, 1.85, but HSE06 can overstate the gaps of such compounds, so either may be the nearer.", "The remaining notes are on the crystal's structure and ground state.", "At its size, the gap in r²SCAN is typically 20 to 40% too narrow, by our tests, and can be under half the real one."]}, "run_times": {"this_property": ["r²SCAN single point with band energies, 2 runs (12 atoms, 48 k-points): 8 s (bands at 2 k-points) and 17 s (bands at 90 k-points) on 4 vCPUs (AMD EPYC).", "r²SCAN single point with band energies, 4 runs (12 atoms, 48 k-points): from 13 s (bands at 257 k-points) to 20 s (bands at 320 k-points) on 16 vCPUs (AMD EPYC), summing to 70 s.", "BoltzTraP2, band interpolation and Boltzmann transport (12 atoms, 8 bands, 593 irreducible k-points): 9 s on 4 vCPUs (AMD EPYC).", "Together these used 21 vCPU-minutes."]}}